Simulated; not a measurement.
{"formula": "Sr(NO3)2", "space_group": "Pa-3", "property": "the electronic and static permittivities, Born charges and optical vibrations at Γ", "method": {"name": "the dielectric response, starting from the crystal as relaxed in revPBE+D3", "program": "our DFT code", "run_in": "revPBE+D3", "as_run": ["Our DFT code calculated the response to a field and the vibrations at Γ by perturbation theory in revPBE+D3, for the relaxed crystal."], "by_quantity": ["birefringence: revPBE+D3, of the electrons alone, at long wavelengths; in size", "refractive index: revPBE+D3, of the electrons alone, at long wavelengths"], "in_general": "Perturbation theory gives the electronic permittivity and, except in most magnets, the Born charges. Where it can't take the ground state's functional, another stands in. Harmonic vibrations give the ions' part. Against measurements, r²SCAN's electronic permittivity was typically 5% off (HSE06's 2%), at worst 31% high or 66% low, and the top frequency 3%. Across 120 crystals, r²SCAN's static permittivity was typically 4% off below 20, and 21% above. Our DFT code gives the electrons' response and force constants. A repeat uses VASP. Our own scripts take slopes where runs give only forces or Berry phases, impose symmetry and sum rules, find the modes, and apply Gonze and Lee's formulas."}, "notes": ["Our DFT code calculated the response to a field and the vibrations at Γ by perturbation theory in revPBE+D3, for the relaxed crystal."], "structure": {"cell": {"a": 7.902}, "sites": [["Sr", "4a", 0, 0, 0], ["N", "8c", 0.3443, 0.3443, 0.3443], ["O", "24d", 0.0253, 0.7273, 0.7849]], "relaxed_in": "revPBE+D3", "starting_structure": "a measured one from the Crystallography Open Database"}, "values": {"electronic_permittivity": 2.49, "static_permittivity": 6.7, "refractive_index": 1.578, "birefringence": 0, "lowest_optical_vibration_at_Γ_in_cm⁻¹": 51, "highest_vibration_at_Γ_without_the_longitudinal_shift_in_cm⁻¹": 1398, "highest_vibration_at_Γ_with_the_longitudinal_shift_in_cm⁻¹": 1415}, "notes_on_the_results": {"notes": ["Electronic permittivity ε∞, with the ions held: 2.49. Well below the gap and above the vibrations, the mean gives a refractive index of 1.578.", "Born charges in e, as means over directions: Sr +2.53 (principal values +2.14, +2.72 and +2.72), N +1.84 (principal values +0.18, +2.67 and +2.67), O −1.03 (principal values −1.81, −0.96 and −0.33).", "Static permittivity, with the ions free and the cell held: 6.73. Of the 4.24 that the ions add to the mean, 1.26 comes from the vibration at 143 cm⁻¹ (kinetic energy 56% O, 30% Sr and 14% N), 0.88 from that at 103 cm⁻¹ (53% O and 38% Sr) and 0.82 from that at 98 cm⁻¹ (53% Sr and 45% O). The lowest vibration that adds 0.1 or more is at 51 cm⁻¹ (54% O and 36% Sr), and adds 0.24. The polar vibrations' mean frequency, weighted by what each adds and taken over inverse squares, is 106 cm⁻¹.", "Optical vibrations at Γ, without the longitudinal shift, run from 51 to 1398 cm⁻¹, and number 105. The lowest one's kinetic energy is 54% O and 36% Sr, and the highest one's 71% N and 29% O. With the field that a long polar wave brings, the highest frequency in any direction is 1415 cm⁻¹."]}, "run_times": {"this_calculation": ["Our DFT code, revPBE+D3 DFPT Γ-point phonons, permittivity and Born charges with their ground state (36 atoms, 3×3×3 k-mesh): 1.7 min on 16 vCPUs (AMD EPYC)."]}}